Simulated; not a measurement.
{"series": "Core levels of the products of the adsorption of the disubstituted silanes, SiH2X2, on bare monoclinic ZrO₂(-111)", "what_changes": "the group X", "about": "These values are gathered from the members' own records, and the series may have further members that aren't given here. A pair of members is compared in the methods that have both. The methods disagree on it if two put it in opposite orders, each by more than any stated margin, and it's otherwise too close to tell if one is within that margin. Signs are counted likewise. A percentage is null where the mean size is within the margin. Agreement between methods doesn't show that they're right.", "quantities": [{"quantity": "Si 2p3/2 binding energy from the clean face's vacuum level, in eV", "methods_and_checks": ["Plane-wave PAW DFT in VASP 6.6.1, as the difference of total energies with and without a core hole, corrected on a surface for the hole's periodic images. Each functional takes the same structure, which r²SCAN+rVV10 in our DFT code relaxed, mostly from a learned potential's proposal. Each element's binding energies are tied to one measured line, so the functionals' agreement on their size shows little, and it's their changes between members that test them. The runs have a frozen core, and on our test molecules r²SCAN's 2p shifts of Al, Si, P and S were on average 6 to 7% larger than all-electron PySCF's, by up to 0.6 eV, and some metals' were off by as large a share or more. A small shift whose initial- and final-state parts nearly cancel can be off by a larger one. A member with unlike atoms of an element gives the sort that its note names. Unless the quantity names an element, that atom can be of another element from one member to the next, as the one that binds comes first. Outside metals each face has its own zero, its vacuum level, so a change of binding energy between faces includes that of their potentials, and spectra wouldn't show it as it stands. Members can differ in their site and coverage, and their own records have the known errors."], "members": [{"member": "SiH2Cl2", "note": "2p3/2 of Si in ClH2Si, bonded to 2 H and Cl, and to O of the surface; its sort is unchecked against measurements", "r²SCAN": 107.26, "HSE06": 107.36, "PBEsol": 107.11}, {"member": "SiH2I2", "note": "2p3/2 of Si in H2ISi, bonded to 2 H and I, and to O of the surface; its sort is unchecked against measurements", "r²SCAN": 106.87, "HSE06": 106.97, "PBEsol": 106.78}], "agreement": {"margin": 0.1, "all methods": {"on_each_member's_sign": {"agree": 2, "disagree": 0}, "on_each_pair's_order": {"agree": 1, "disagree": 0}}, "HSE06 against r²SCAN": {"on_each_member's_sign": {"agree": 2, "disagree": 0}, "on_each_pair's_order": {"agree": 1, "disagree": 0}, "mean_difference": 0.1, "mean_absolute_difference_as_percent_of_the_mean_size": 0.1, "mean_absolute_difference_in_changes_between_members_as_percent_of_their_mean_size": 0.0}, "PBEsol against r²SCAN": {"on_each_member's_sign": {"agree": 2, "disagree": 0}, "on_each_pair's_order": {"agree": 1, "disagree": 0}, "mean_difference": -0.12, "mean_absolute_difference_as_percent_of_the_mean_size": 0.1, "mean_absolute_difference_in_changes_between_members_as_percent_of_their_mean_size": 15.4}}}, {"quantity": "shift of the named atom's line from the free molecule's, in eV", "methods_and_checks": ["Plane-wave PAW DFT in VASP 6.6.1, as the difference of total energies with and without a core hole, corrected on a surface for the hole's periodic images. Each functional takes the same structure, which r²SCAN+rVV10 in our DFT code relaxed, mostly from a learned potential's proposal. Each element's binding energies are tied to one measured line, so the functionals' agreement on their size shows little, and it's their changes between members that test them. The runs have a frozen core, and on our test molecules r²SCAN's 2p shifts of Al, Si, P and S were on average 6 to 7% larger than all-electron PySCF's, by up to 0.6 eV, and some metals' were off by as large a share or more. A small shift whose initial- and final-state parts nearly cancel can be off by a larger one. A member with unlike atoms of an element gives the sort that its note names. Unless the quantity names an element, that atom can be of another element from one member to the next, as the one that binds comes first. Outside metals each face has its own zero, its vacuum level, so a change of binding energy between faces includes that of their potentials, and spectra wouldn't show it as it stands. Members can differ in their site and coverage, and their own records have the known errors."], "members": [{"member": "SiH2Cl2", "note": "2p3/2 of Si in ClH2Si, bonded to 2 H and Cl, and to O of the surface; counted from free SiH2Cl2's Si bonded to 2 H and 2 Cl; its sort is unchecked against measurements", "r²SCAN": -1.59, "HSE06": -1.53, "PBEsol": -1.63}, {"member": "SiH2I2", "note": "2p3/2 of Si in H2ISi, bonded to 2 H and I, and to O of the surface; counted from free SiH2I2's Si bonded to 2 H and 2 I; its sort is unchecked against measurements", "r²SCAN": -1.15, "HSE06": -1.11, "PBEsol": -1.19}], "agreement": {"margin": 0.1, "all methods": {"on_each_member's_sign": {"agree": 2, "disagree": 0}, "on_each_pair's_order": {"agree": 1, "disagree": 0}}, "HSE06 against r²SCAN": {"on_each_member's_sign": {"agree": 2, "disagree": 0}, "on_each_pair's_order": {"agree": 1, "disagree": 0}, "mean_difference": 0.05, "mean_absolute_difference_as_percent_of_the_mean_size": 3.6, "mean_absolute_difference_in_changes_between_members_as_percent_of_their_mean_size": 4.5}, "PBEsol against r²SCAN": {"on_each_member's_sign": {"agree": 2, "disagree": 0}, "on_each_pair's_order": {"agree": 1, "disagree": 0}, "mean_difference": -0.04, "mean_absolute_difference_as_percent_of_the_mean_size": 2.9, "mean_absolute_difference_in_changes_between_members_as_percent_of_their_mean_size": 0.0}}}, {"quantity": "shift from the substrate's own line, of a surface atom that the species has changed, in eV", "methods_and_checks": ["Plane-wave PAW DFT in VASP 6.6.1, as the difference of total energies with and without a core hole, corrected on a surface for the hole's periodic images. Each functional takes the same structure, which r²SCAN+rVV10 in our DFT code relaxed, mostly from a learned potential's proposal. Each element's binding energies are tied to one measured line, so the functionals' agreement on their size shows little, and it's their changes between members that test them. The runs have a frozen core, and on our test molecules r²SCAN's 2p shifts of Al, Si, P and S were on average 6 to 7% larger than all-electron PySCF's, by up to 0.6 eV, and some metals' were off by as large a share or more. A small shift whose initial- and final-state parts nearly cancel can be off by a larger one. A member with unlike atoms of an element gives the sort that its note names. Unless the quantity names an element, that atom can be of another element from one member to the next, as the one that binds comes first. Outside metals each face has its own zero, its vacuum level, so a change of binding energy between faces includes that of their potentials, and spectra wouldn't show it as it stands. Members can differ in their site and coverage, and their own records have the known errors."], "members": [{"member": "SiH2Cl2", "note": "3d5/2 of surface Zr bonded to 6 O, and to Cl of the species; its sort is unchecked against measurements", "r²SCAN": 0.07, "HSE06": 0.07, "PBEsol": 0.06}, {"member": "SiH2I2", "note": "3d5/2 of surface Zr bonded to 6 O, and to I of the species; its sort is unchecked against measurements", "r²SCAN": -0.04, "HSE06": -0.05, "PBEsol": -0.05}], "agreement": {"margin": 0.1, "all methods": {"on_each_member's_sign": {"agree": 0, "disagree": 0, "too_close_to_tell": 2}, "on_each_pair's_order": {"agree": 1, "disagree": 0}}, "HSE06 against r²SCAN": {"on_each_member's_sign": {"agree": 0, "disagree": 0, "too_close_to_tell": 2}, "on_each_pair's_order": {"agree": 1, "disagree": 0}, "mean_difference": -0.005, "mean_absolute_difference_as_percent_of_the_mean_size": null, "mean_absolute_difference_in_changes_between_members_as_percent_of_their_mean_size": 9.1}, "PBEsol against r²SCAN": {"on_each_member's_sign": {"agree": 0, "disagree": 0, "too_close_to_tell": 2}, "on_each_pair's_order": {"agree": 1, "disagree": 0}, "mean_difference": -0.01, "mean_absolute_difference_as_percent_of_the_mean_size": null, "mean_absolute_difference_in_changes_between_members_as_percent_of_their_mean_size": 0.0}}}]}